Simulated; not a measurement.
{"formula": "KLi6IrO6", "space_group": "R-3m", "property": "relaxed structure and formation energy", "method": {"name": "r²SCAN", "program": "our DFT code", "known_error": "On oxides and halides in our tests, it missed measured formation enthalpies by 0.07 eV per atom and volumes by 1% on average. Its competing phases and elements may have used any of our builds. Put on one zero, their energies agreed within 0.13 meV per atom in nine of ten, but about one magnetic run in fifty ended in another state."}, "notes": ["A learned potential took the relaxation's first steps, and DFT finished it. No distortion of lower symmetry was looked for, except any that an order of spins or orbitals brings, so the crystal may be unstable against one.", "The values with spin–orbit coupling rest on a further run, with no atom moved and the spins started along c. All the others leave it out. In our tests on six compounds, our DFT code and VASP differed by 0.01 eV per atom on average in the coupling's effect on the formation energy.", "The hull is built from a list of measured and predicted phases of these elements, in the same method. Most of those were relaxed by a learned potential and then loosely by DFT, which in a few left the potential's cell as it was.", "In our tests the cohesive energies of 22 transition metals missed by 0.4 eV per atom on average, and a compound carries its elements' errors in proportion.", "The formation energy is relative to bcc K, bcc Li, fcc Ir and O₂ molecules.", "Our list of phases has no other structure of this formula, so none was compared.", "Its gap is called direct or indirect in the zone of the magnetic cell, which is twice as large as the crystal's primitive cell and folds its bands.", "The magnetic orders were compared without spin–orbit coupling, which is strong on Ir, and can change which is lowest.", "r²SCAN can choose the wrong magnetic order, or give one to a crystal that really has none."], "caution": "Some of these results are doubtful; see the notes after them.", "structure": {"cell": {"a": 8.161, "c": 7.107}, "sites": [["K", "3a", 0, 0, 0], ["Li", "18g", 0.3393, 0, 0.5], ["Ir", "3b", 0, 0, 0.5], ["O", "18h", 0.1177, 0.8823, 0.6565]], "relaxed_in": "r²SCAN", "before_relaxation": {"source": "a calculated one from the Materials Project", "space_group": "R-3m", "cell": {"a": 8.287, "c": 7.217}, "sites": [["K", "3a", 0, 0, 0], ["Li", "18g", 0.3382, 0, 0.5], ["Ir", "3b", 0, 0, 0.5], ["O", "18h", 0.1171, 0.8829, 0.6572]]}}, "values": {"formation_energy_eV_per_atom": -1.756, "energy_above_hull_meV_per_atom": 0, "cohesive_energy_eV_per_atom": 4.22, "band_gap_eV": 0.4, "gap_is_direct": true, "least_direct_gap_eV": 0.4, "density_g_per_cm3": 4.48, "volume_Å3_per_atom": 9.76, "magnetic_order": "antiferromagnetic", "kind_of_order_is_decided_in_this_method": true, "net_moment_μB_per_formula_unit": 0.0, "formation_energy_with_spin_orbit_eV_per_atom": -1.767, "band_gap_with_spin_orbit_eV": 0.35, "dimensions_of_bonding": 3, "is_polar": false, "nearest_neighbours_Å": {"Li–O": 1.92, "Ir–O": 2.0, "K–Li": 2.94}, "neighbours": {"K": "12 Li at 2.94 Å and 12 O (6 at 2.95 and 6 at 3.05 Å)", "Li": "4 O (2 at 1.92 and 2 at 1.94 Å), 5 Li (2 at 2.37, 1 at 2.62 and 2 at 2.77 Å), 1 Ir at 2.77 Å and 2 K at 2.94 Å", "Ir": "6 O at 2.00 Å [IrO₆ octahedron]", "O": "4 Li (2 at 1.92 and 2 at 1.94 Å), 1 Ir at 2.00 Å and 2 K at 2.95 and 3.05 Å"}, "shortest_distances_of_other_pairs_Å": {"K–Ir": 3.55}, "lowest_mixture_of_other_formulas": [{"formula": "Li6IrO6", "space_group": "R-3", "share_of_atoms": 0.309, "formation_energy_eV_per_atom": -1.767, "structure_is_by_analogy": true}, {"formula": "Li2O", "space_group": "Fm-3m", "share_of_atoms": 0.286, "formation_energy_eV_per_atom": -1.982, "structure_is_from": "the Materials Project"}, {"formula": "K3LiIrO4", "space_group": "C2/c", "share_of_atoms": 0.214, "formation_energy_eV_per_atom": -1.514, "structure_is_from": "the Materials Project"}, {"formula": "Li3IrO4", "space_group": "C2/m", "share_of_atoms": 0.191, "formation_energy_eV_per_atom": -1.658, "structure_is_from": "OQMD"}], "energy_above_that_mixture_meV_per_atom": -2}, "notes_on_the_results": {"notes": ["Through its 4 O, Li shares edges with 3 Li and 1 Ir, and corners with 6 Li (Li–O–Li 92 to 136°) and 2 Ir. Through its 6 O, Ir shares edges with 6 Li, and corners with 12 Li. That count leaves out K.", "The relaxed crystal is itself among the listed phases, one from the Materials Project, and the Materials Project or the COD lists a sample in its space group.", "A distortion to a lower symmetry strains the crystal by up to 1.4% and shifts atoms by up to 0.03 Å, which is averaged out in the structure that is given. Before that averaging, Ir has 6 O (2 at 1.95 and 4 at 2.03 Å).", "Spin–orbit coupling changes the gap by at most a third, and on average narrows the direct gaps by under a third of the least one, so the bands are taken not to be inverted by it.", "Without a U, the gap in r²SCAN of a compound with moments on an open d shell can be several times too narrow.", "By the formula's charges, its Ir has four 5d electrons, and in an octahedron spin–orbit coupling usually leaves such an ion with no moment (J = 0). So the real crystal may well have no moments on Ir, and no order of them. In our tests K₂OsBr₆ and Ba₂YIrO₆ kept their moments even with the coupling, though both are really non-magnetic (Warzanowski et al., doi:10.1103/PhysRevB.108.125120, 2023; and Hammerath et al., arXiv:1707.06027, 2017)."]}, "run_times": {"relaxation_and_ground_state": ["Our DFT code, r²SCAN single point, 7 runs (14 atoms): from 8 s (325 k-points, light settings) to 17 s (144 k-points, spin-polarised, light settings) on 4 vCPUs (AMD EPYC), summing to 85 s.", "Our DFT code, r²SCAN single point, 16 runs (spin-polarised): from 6 s (14 atoms, 448 k-points, light settings) to 53 s (56 atoms, 112 k-points, light settings) on 16 vCPUs, summing to 4.1 min.", "Our DFT code, r²SCAN relaxation, 5 runs (spin-polarised): from 10 s (14 atoms, 7×7×7 k-mesh, 6 steps) to 32 s (14 atoms, 270 k-points, 10 steps) on 16 vCPUs, summing to 88 s.", "Our DFT code, r²SCAN single point (28 atoms, 175 k-points, spin-polarised, light settings): 28 s on 16 vCPUs (AMD EPYC).", "Our DFT code, r²SCAN single point with band energies, 3 runs (28 atoms, spin-polarised): from 11 s (48 k-points, bands at 13 k-points) to 31 s (144 k-points, bands at 160 k-points) on 16 vCPUs (AMD EPYC), summing to 57 s.", "Our DFT code, r²SCAN+SOC single point with band energies, 2 runs (28 atoms, 48 k-points): 94 s (bands at 13 k-points) and 8.2 min (with a search for the band edges over many further k-points) on 16 vCPUs (AMD EPYC).", "Together these used 4.6 vCPU-hours."]}}